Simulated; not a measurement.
{"formula": "CsVN2", "space_group": "Fd-3m", "property": "refractive index and optical absorption", "method": {"name": "r²SCAN by independent particles, moved to HSE06's gap, without excitons, local fields, phonons or spin–orbit coupling", "program": "dft", "known_error": "In our tests on 54 crystals with direct gaps over 1.2 eV, it missed the refractive index measured below the gap by 3% on average, while Abbe numbers were about a quarter too high, and absorption near the edge was often only half the measured."}, "notes": ["The onsets share the error of HSE06's gap. In our tests on 150 semiconductors to which it gave 1 to 4 eV, HSE06 missed the measured gap by 0.3 eV on average, and was up to about 1 eV too narrow in ionic ones."], "caution": "Some of these results are doubtful; see the notes after them.", "structure": {"origin_choice": 2, "cell": {"a": 8.316}, "sites": [["Cs", "8a", 0.125, 0.125, 0.125], ["V", "8b", 0.375, 0.375, 0.375], ["N", "16d", 0.5, 0.5, 0.5]], "relaxed_in": "r²SCAN", "starting_structure": "a calculated one from the Materials Project"}, "values": {"refractive_index_at_long_wavelengths": 3.3, "electronic_permittivity": 10.9, "refractive_index_at_589_nm": 3.15, "abbe_number": null, "onset_of_direct_absorption_at_1_per_μm_eV": 1.28, "onset_above_band_gap_eV": 0.02, "onset_of_direct_absorption_at_10_per_μm_eV": 1.51, "direct_absorption_at_589_nm_per_μm": 44, "efficiency_of_an_ideal_solar_cell_0.5_μm_thick_by_direct_absorption_percent": 32.0}, "ground_state": {"method": "r²SCAN", "program": "dft", "energy_above_hull_meV_per_atom": 0, "magnetic_order": "none"}, "notes_on_the_results": {"notes": ["Every transition is moved up by 0.49 eV, which makes the least direct gap 1.28 eV, as in HSE06. The band gap in HSE06 is 1.26 eV, and without phonons nothing is absorbed between the two.", "The transition across r²SCAN's least direct gap, at Γ, is allowed: its Kane energy 2|p|²/m is 2.66 eV, as a mean over polarisations. Several states lie at each end, and the Kane energy is summed over those at one end.", "Up to 8 eV, the mean ε₂, smoothed by 0.1 eV, has peaks of 17 at 1.8 eV and 5.5 at 6.4 eV.", "Light of 589 nm lies above the direct gap, so the index there is the real part of a complex one, which we haven't tested and which can change fast with the wavelength. The index doesn't rise from 656 nm to 486, where it is 3.51 and 2.58, so it has no Abbe number.", "Sunlight (AM1.5G) offers 37.2 mA/cm² above the band gap of 1.26 eV, of which a film 500 nm thick on a mirror, with no reflection at its front, absorbs 36.2. With only the radiative loss of a perfect absorber with that gap, a film's efficiency would be 32.0%.", "The remaining notes are on the crystal's structure and ground state.", "At its size, the gap in r²SCAN is typically 20 to 40% too narrow, by our tests, and can be under half the real one."]}, "run_times": {"this_property": ["HSE06 single point with band energies (8 atoms, 5×5×5 k-mesh, bands at 1 k-point): 12 s on 16 vCPUs (AMD EPYC).", "HSE06 single point (8 atoms, 5×5×5 k-mesh): 9 s on 16 vCPUs (AMD EPYC).", "r²SCAN single point with independent-particle optics (8 atoms, 6×6×6 k-mesh, 72 bands, k·p interpolation between the k-points): 16 s on 4 vCPUs (AMD EPYC).", "r²SCAN single point with independent-particle optics (8 atoms, 6×6×6 k-mesh, 1 k-point for the optics, 22 empty bands): 4 s on 4 vCPUs (AMD EPYC).", "Together these used 6.9 vCPU-minutes."]}}